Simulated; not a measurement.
{"formula": "Sr5Au6", "space_group": "Cmmm", "property": "Mössbauer parameters", "of": {"nucleus": "197Au"}, "method": {"name": "r²SCAN", "program": "dft", "known_error": "Those of linear gold(I) were 11 to 38% too small, and those of square-planar gold(III) up to 1.9 mm/s off, most of all where the measured one is near zero."}, "notes": ["Spin–orbit coupling is left out, which can move the gradients at and beside Au. In our tests it moved some heavy elements' by next to nothing, and Bi's in Bi₂Se₃ by over half.", "The line was fitted to shifts from −1.47 to +2.45 mm/s, so one outside that range may be further off."], "structure": {"cell": {"a": 4.617, "b": 32.05, "c": 4.256}, "sites": [["Sr", "2a", 0, 0, 0], ["Sr", "4i", 0, 0.3839, 0], ["Sr", "4j", 0, 0.1982, 0.5], ["Au", "4i", 0, 0.2782, 0], ["Au", "4j", 0, 0.0958, 0.5], ["Au", "4j", 0, 0.4574, 0.5]], "relaxed_in": "r²SCAN", "starting_structure": "a guess, made by putting other elements into another crystal's structure, and relaxing or resizing it with learned potentials"}, "values": {"sites": {"Au1": {"isomer_shift_mm_per_s": null, "quadrupole_splitting_mm_per_s": 1.55, "Vzz_1e21_V_per_m2": 14.4, "asymmetry": 0.28, "Vzz_axis": "along c"}, "Au2": {"isomer_shift_mm_per_s": null, "quadrupole_splitting_mm_per_s": 2.01, "Vzz_1e21_V_per_m2": 18.9, "asymmetry": 0.07, "Vzz_axis": "along c"}, "Au3": {"isomer_shift_mm_per_s": null, "quadrupole_splitting_mm_per_s": 2.44, "Vzz_1e21_V_per_m2": 22.1, "asymmetry": 0.49, "Vzz_axis": "along c"}}}, "ground_state": {"method": "r²SCAN", "program": "dft", "energy_above_hull_meV_per_atom": 2, "magnetic_order": "none"}, "notes_on_the_results": {"notes": ["The parameters are for atoms at rest. Velocities are for the γ ray of 77.3 keV. The splitting has the sign of eQVzz, for the ground level's tabulated quadrupole moment Q of +547 mb (Stone, IAEA, INDC(NDS)-0833, 2021). A site's number counts its element's sites in the structure's order.", "At Au1 the isomer shift comes out as +6.71 mm/s.", "At Au2 the isomer shift comes out as +6.30 mm/s.", "At Au3 the isomer shift comes out as +5.75 mm/s.", "By Löwdin's projections in the DFT code, Au1's d orbitals hold 9.71 electrons, and dxy + dx²−y² − (dxz + dyz)/2 − dz² is 0.00, with z along the axis of Vzz; Au2's d orbitals hold 9.71 electrons, and dxy + dx²−y² − (dxz + dyz)/2 − dz² is −0.01, with z along the axis of Vzz; Au3's d orbitals hold 9.73 electrons, and dxy + dx²−y² − (dxz + dyz)/2 − dz² is 0.00, with z along the axis of Vzz. These counts move charge from anions to cations, so they compare only between sites with like neighbours, and to about 0.03 electron. A positive imbalance makes Vzz more positive, but uneven p orbitals, which aren't counted, often outweigh it.", "The isomer shift is against a source in Pt, from the density at the nucleus by a straight line that is fitted to the measured shifts of 12 sites. It misses those by nearly a fifth of their range, so the shift isn't given as a value."]}, "run_times": {"this_property": ["r²SCAN single point with electric field gradients (11 atoms, 560 k-points): 93 s on 4 vCPUs (Intel Xeon).", "r²SCAN single point with electric field gradients on a coarser k-mesh as a check (11 atoms, 288 k-points): 82 s on 4 vCPUs (Intel Xeon).", "r²SCAN single point (11 atoms, 288 k-points): 55 s on 4 vCPUs (AMD EPYC).", "Together these used 15 vCPU-minutes."]}}